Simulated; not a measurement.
{"formula": "TiCrP", "space_group": "P-62m", "property": "magnetocrystalline anisotropy and orbital moments", "method": {"name": "r²SCAN with spin–orbit coupling, in the projected form, by second variation, summed by tetrahedra, without the spins' canting", "program": "dft", "known_error": "On 20 ferromagnetic metals in our tests, given their measured structures and orders, it had the measured easy direction for 16 and the anisotropy constant within a factor of two for 10, but another order can reverse its sign. r²SCAN has no unique form for spins that can tilt. On 60 random magnets with small cells, in the DFT code but with smearing, older PAW data and coarser k-meshes, the spin–orbit part in its multicollinear form, which we trust less, differed from the projected form's by a median of 21%, and had the other sign for 6."}, "notes": ["The anisotropy is for 0 K, and includes the dipolar energy. We haven't tested the orbital moments against measurements."], "caution": "The crystal's structure or ground state is in some doubt; see the notes after the results.", "values": {"anisotropy_constant_MJ_per_m3": 0.12, "anisotropy_energy_meV_per_magnetic_atom": 0.029, "easy_axis": "c", "direction_is_clear_of_the_k_point_error": true, "spin_magnetisation_T": 0.09, "orbital_moments_μB": {"spins along c": {"Ti": -0.004, "Cr": 0.007}, "spins along a": {"Ti": -0.003, "Cr": 0.008}}}, "structure": {"cell": {"a": 6.378, "c": 3.235}, "sites": [["Ti", "3f", 0.4048, 0, 0], ["Cr", "3g", 0.7466, 0, 0.5], ["P", "1a", 0, 0, 0], ["P", "2d", "1/3", "2/3", 0.5]], "relaxed_in": "r²SCAN", "starting_structure": "a measured one from the Crystallography Open Database"}, "ground_state": {"method": "r²SCAN", "program": "dft", "energy_above_hull_meV_per_atom": null, "magnetic_order": "ferromagnetic"}, "notes_on_the_results": {"notes": ["Spin–orbit coupling is added to the collinear state by second variation. In r²SCAN the spin moments within atomic spheres are Ti −0.18, Cr 0.47 μB.", "The easy axis is c. Spins at right angles to it, along a, cost 0.0285 meV per magnetic atom more, so K = 0.120 MJ/m³, to within about 0.016 from the k-points and how they are summed.", "In meV per magnetic atom, the energy along a less that along c is made of +0.0240 from spin–orbit coupling in second variation with smearing, +0.0045 from removing the smearing and +0.0000 from the dipolar fields between the atoms (without a sample's shape). Half the change in each element's spin–orbit energy is Ti +0.0048, Cr +0.0189, P +0.0001. That splits what two elements cause together equally between them, and would add up to the first part if second order were exact.", "Orbital moments are means over a site's atoms, projected on orthogonalised (Löwdin) atomic orbitals, in second variation, and positive where parallel to the atom's spin.", "The anisotropy field 2|K|/M would be 3.46 T and the hardness 4.45, but no field, magnetic hardness or energy product is given as a value where μ₀M is under 0.2 T.", "The dipolar part is summed over the spin density of the run without spin–orbit coupling. It leaves out each atom's field on itself, taking an atom to be all the points that lie nearest to it.", "In its projected form, r²SCAN sees the spin density only along the direction that is being tested, so a tilt of the spins away from that direction has no exchange field. Symmetry lets the spins cant when they lie along some of these directions. The projected form leaves out the energy of that canting, which can exceed the whole anisotropy, and reverse its sign.", "The finest k-mesh has 3,456 points. The directions' energies are summed on it by tetrahedra, which have no smearing but converge more slowly with the k-mesh. The density, the spin and orbital moments and the elements' shares have a Gaussian smearing of 0.1 eV. The PAW data and the cutoff, of 528 eV, are the defaults of the DFT code.", "The remaining notes are on the crystal's structure and ground state.", "Learned potentials relaxed some other structures of this formula and put them higher, and DFT didn't calculate them, so one may still be lower.", "DFT often gives a metal weak moments that the real one lacks, so this one's may not be real."]}, "run_times": {"this_property": ["r²SCAN single point (9 atoms, 432 k-points, spin-polarised): 45 s on 4 vCPUs (Intel Xeon).", "NumPy and SciPy, dipolar sum over the spin density: 7 s on 4 vCPUs (Intel Xeon).", "r²SCAN single point with force-theorem magnetic anisotropy, continued from the converged state (9 atoms, 432 k-points, 3,456-point k-mesh for the non-self-consistent bands, spin-polarised): 5.5 min on 4 vCPUs (Intel Xeon).", "Together these used 26 vCPU-minutes."]}}